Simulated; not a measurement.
{"material": "amorphous Ti₀.₉Al₀.₁O₁.₉₅ on 4H-SiC", "family": "amorphous insulators on GaN and silicon carbide", "design": {"channel": "4H-SiC", "host": "Ti", "guest": "Al", "share": 0.1, "nitrogen": 0}, "what": "one periodic stack of amorphous Ti₀.₉Al₀.₁O₁.₉₅ and 4H-SiC(0001), with two interfaces", "formula": "Al4Ti31C120H24O80Si120", "method": "Quenched from the melt with the learned potential PET-MAD, and partly relaxed in r²SCAN with the channel's inner planes held. The barriers use this stack's line-up, HSE06 edges for the channel, and dielectric-dependent PBE0 edges for the vibrating glass. The channel is two mirrored halves, whose backs are capped with hydrogen and face each other across a gap.", "check_against_measurements": {"summary": "Barriers for holes were compared with 18 photoemission values from three groups, mostly of simple oxides on GaN. A change of insulator within one group's values was 0.63 eV off, against 1.03 eV for predicting no change, but among the metal oxides alone it was hardly better than predicting no change. Barriers for electrons failed the same check (1.6 eV off, no better than no change), and oxynitrides, the interface's own dipole and the other properties are unchecked.", "properties": {"barrier for holes": {"bar": "missed, with an error in a change of 0.63 eV, where 0.5 was allowed and predicting no change gives 1.03", "least_change_taken_as_resolved": "0.65 eV"}}, "failed": {"barrier for electrons": "an error in a change of 1.63 eV, against a bar of 0.50 and 1.60 for predicting no change"}}, "known_limit": "Against 12 measured cases on GaN and SiC, ten of this method's conduction edges were within about 0.8 eV, as often high as low. MgO's was about 3 eV too low, and that of an oxide of Al and Ti 1.5 eV too high. So a change in the barrier for electrons between insulators was no better than predicting none.", "caveats": ["By our own rule, a cell is partly crystallised if its cations' strongest Bragg peak is over half a perfect crystal's. Glassy ones have 0.15 to 0.4 of it, and some lie between.", "The hybrid's gaps of these glasses can miss those of real films by about 2 eV either way. Silica's is 9.9 eV against a measured 8.9 (Afanas'ev and Stesmans, 2000), and MgO's barriers on GaN are 2.3 eV for holes and 0.1 for electrons, against a measured 1.2 and 2.8 (Supardan and colleagues, 2019)."], "why_null": "On GaN, this method put the conduction edge about 3 eV too low for MgO, and 1.5 eV too high for an oxide of Al and Ti, so it gives no barrier for electrons for insulators like those.", "quench_ps": 14.1, "partly_crystallised": false, "strongest_bragg_peak_of_the_cations": 0.278, "barriers_ev": {"electrons": null, "holes": 1.951}, "r2scan_gap_at_one_k_point_ev": 1.635, "largest_force_left_ev_angstrom": 0.12, "structure_from_learned_potential": {"lattice_angstrom": [[9.228, 5.328, 0.0], [-9.228, 5.328, 0.0], [0.0, 0.0, 44.995]], "sites_fractional": [["Si", 0.9962, 0.5005, 0.6083], ["Si", 0.1622, 0.8314, 0.6085], ["Si", 0.9992, 0.0001, 0.6084], ["Si", 0.1622, 0.3313, 0.6079], ["Si", 0.3292, 0.6664, 0.6094], ["Si", 0.3279, 0.1613, 0.6077], ["Si", 0.4907, 0.4957, 0.6117], ["Si", 0.6663, 0.8332, 0.6087], ["Si", 0.4928, 0.9932, 0.6095], ["Si", 0.6636, 0.3283, 0.6091], ["Si", 0.831, 0.6652, 0.609], ["Si", 0.8275, 0.1615, 0.6095], ["C", 0.1639, 0.6658, 0.5946], ["C", 0.3294, 0.9957, 0.5944], ["C", 0.1636, 0.1657, 0.5942], ["C", 0.3293, 0.4995, 0.5954], ["C", 0.4978, 0.8302, 0.5952], ["C", 0.4967, 0.3319, 0.5964], ["C", 0.6611, 0.6619, 0.5967], ["C", 0.8329, 0.9995, 0.5944], ["C", 0.6614, 0.1608, 0.5954], ["C", 0.8286, 0.4972, 0.5948], ["C", 0.9971, 0.8327, 0.5948], ["C", 0.9942, 0.331, 0.5959], ["Si", 0.1664, 0.6667, 0.5529], ["Si", 0.3328, 0.999, 0.5529], ["Si", 0.1659, 0.1664, 0.5527], ["Si", 0.3331, 0.5003, 0.5534], ["Si", 0.4996, 0.8328, 0.5533], ["Si", 0.4997, 0.3337, 0.5537], ["Si", 0.6652, 0.6653, 0.5538], ["Si", 0.8334, 0.0001, 0.5529], ["Si", 0.6656, 0.1652, 0.5534], ["Si", 0.8324, 0.4996, 0.5531], ["Si", 0.9996, 0.8334, 0.553], ["Si", 0.9987, 0.3328, 0.5533], ["C", 0.1667, 0.5, 0.5392], ["C", 0.3333, 0.8333, 0.5392], ["C", 0.1667, 1.0, 0.5392], ["C", 0.3333, 0.3333, 0.5392], ["C", 0.5, 0.6667, 0.5392], ["C", 0.5, 0.1667, 0.5392], ["C", 0.6667, 0.5, 0.5392], ["C", 0.8333, 0.8333, 0.5392], ["C", 0.6667, 1.0, 0.5392], ["C", 0.8333, 0.3333, 0.5392], ["C", 0.0, 0.6667, 0.5392], ["C", 0.0, 0.1667, 0.5392], ["Si", 0.1667, 0.5, 0.4971], ["Si", 0.3333, 0.8333, 0.4971], ["Si", 0.1667, 1.0, 0.4971], ["Si", 0.3333, 0.3333, 0.4971], ["Si", 0.5, 0.6667, 0.4971], ["Si", 0.5, 0.1667, 0.4971], ["Si", 0.6667, 0.5, 0.4971], ["Si", 0.8333, 0.8333, 0.4971], ["Si", 0.6667, 1.0, 0.4971], ["Si", 0.8333, 0.3333, 0.4971], ["Si", 0.0, 0.6667, 0.4971], ["Si", 0.0, 0.1667, 0.4971], ["C", 0.1667, 0.6667, 0.4831], ["C", 0.3333, 0.0, 0.4831], ["C", 0.1667, 0.1667, 0.4831], ["C", 0.3333, 0.5, 0.4831], ["C", 0.5, 0.8333, 0.4831], ["C", 0.5, 0.3333, 0.4831], ["C", 0.6667, 0.6667, 0.4831], ["C", 0.8333, 0.0, 0.4831], ["C", 0.6667, 0.1667, 0.4831], ["C", 0.8333, 0.5, 0.4831], ["C", 0.0, 0.8333, 0.4831], ["C", 0.0, 0.3333, 0.4831], ["Si", 0.1667, 0.6667, 0.4412], ["Si", 0.3333, 0.0, 0.4412], ["Si", 0.1667, 0.1667, 0.4412], ["Si", 0.3333, 0.5, 0.4412], ["Si", 0.5, 0.8333, 0.4412], ["Si", 0.5, 0.3333, 0.4412], ["Si", 0.6667, 0.6667, 0.4412], ["Si", 0.8333, 0.0, 0.4412], ["Si", 0.6667, 0.1667, 0.4412], ["Si", 0.8333, 0.5, 0.4412], ["Si", 0.0, 0.8333, 0.4412], ["Si", 0.0, 0.3333, 0.4412], ["C", 1.0, 0.5, 0.4273], ["C", 0.1667, 0.8333, 0.4273], ["C", 0.0, 0.0, 0.4273], ["C", 0.1667, 0.3333, 0.4273], ["C", 0.3333, 0.6667, 0.4273], ["C", 0.3333, 0.1667, 0.4273], ["C", 0.5, 0.5, 0.4273], ["C", 0.6667, 0.8333, 0.4273], ["C", 0.5, 1.0, 0.4273], ["C", 0.6667, 0.3333, 0.4273], ["C", 0.8333, 0.6667, 0.4273], ["C", 0.8333, 0.1667, 0.4273], ["Si", 1.0, 0.5, 0.3852], ["Si", 0.1667, 0.8333, 0.3852], ["Si", 0.0, 0.0, 0.3852], ["Si", 0.1667, 0.3333, 0.3852], ["Si", 0.3333, 0.6667, 0.3852], ["Si", 0.3333, 0.1667, 0.3852], ["Si", 0.5, 0.5, 0.3852], ["Si", 0.6667, 0.8333, 0.3852], ["Si", 0.5, 1.0, 0.3852], ["Si", 0.6667, 0.3333, 0.3852], ["Si", 0.8333, 0.6667, 0.3852], ["Si", 0.8333, 0.1667, 0.3852], ["C", 0.1667, 0.6667, 0.3712], ["C", 0.3333, 0.0, 0.3712], ["C", 0.1667, 0.1667, 0.3712], ["C", 0.3333, 0.5, 0.3712], ["C", 0.5, 0.8333, 0.3712], ["C", 0.5, 0.3333, 0.3712], ["C", 0.6667, 0.6667, 0.3712], ["C", 0.8333, 0.0, 0.3712], ["C", 0.6667, 0.1667, 0.3712], ["C", 0.8333, 0.5, 0.3712], ["C", 0.0, 0.8333, 0.3712], ["C", 0.0, 0.3333, 0.3712], ["H", 0.1667, 0.6667, 0.3474], ["H", 0.3333, 0.0, 0.3474], ["H", 0.1667, 0.1667, 0.3474], ["H", 0.3333, 0.5, 0.3474], ["H", 0.5, 0.8333, 0.3474], ["H", 0.5, 0.3333, 0.3474], ["H", 0.6667, 0.6667, 0.3474], ["H", 0.8333, 0.0, 0.3474], ["H", 0.6667, 0.1667, 0.3474], ["H", 0.8333, 0.5, 0.3474], ["H", 0.0, 0.8333, 0.3474], ["H", 0.0, 0.3333, 0.3474], ["Si", 0.004, 0.5071, 0.9996], ["Si", 0.1677, 0.8424, 0.9997], ["Si", 0.0034, 0.0083, 0.9994], ["Si", 0.1681, 0.3399, 0.0008], ["Si", 0.3349, 0.6726, 0.0006], ["Si", 0.3355, 0.1722, 0.0001], ["Si", 0.5024, 0.5086, 0.0001], ["Si", 0.666, 0.839, 0.9998], ["Si", 0.5053, 0.007, 0.0], ["Si", 0.6668, 0.3399, 0.9977], ["Si", 0.8363, 0.6745, 0.0004], ["Si", 0.8367, 0.1726, 0.9998], ["C", 0.1685, 0.6744, 0.0136], ["C", 0.3368, 0.0057, 0.0138], ["C", 0.1688, 0.173, 0.0142], ["C", 0.3345, 0.5052, 0.0143], ["C", 0.5005, 0.8379, 0.0145], ["C", 0.5014, 0.3397, 0.0131], ["C", 0.6689, 0.6731, 0.0141], ["C", 0.8346, 0.0042, 0.0134], ["C", 0.6708, 0.1749, 0.0135], ["C", 0.8353, 0.5051, 0.0128], ["C", 0.0016, 0.8409, 0.0142], ["C", 0.0011, 0.339, 0.0142], ["Si", 0.167, 0.6682, 0.0557], ["Si", 0.334, 0.0007, 0.0557], ["Si", 0.167, 0.1676, 0.056], ["Si", 0.3335, 0.5007, 0.0561], ["Si", 0.5, 0.834, 0.0561], ["Si", 0.5003, 0.3344, 0.0554], ["Si", 0.6671, 0.6679, 0.0559], ["Si", 0.8335, 0.0004, 0.0556], ["Si", 0.6676, 0.1685, 0.0555], ["Si", 0.8335, 0.5004, 0.0553], ["Si", 0.0002, 0.8348, 0.0559], ["Si", 0.9999, 0.3342, 0.056], ["C", 0.1667, 0.5, 0.0698], ["C", 0.3333, 0.8333, 0.0698], ["C", 0.1667, 1.0, 0.0698], ["C", 0.3333, 0.3333, 0.0698], ["C", 0.5, 0.6667, 0.0698], ["C", 0.5, 0.1667, 0.0698], ["C", 0.6667, 0.5, 0.0698], ["C", 0.8333, 0.8333, 0.0698], ["C", 0.6667, 1.0, 0.0698], ["C", 0.8333, 0.3333, 0.0698], ["C", 0.0, 0.6667, 0.0698], ["C", 0.0, 0.1667, 0.0698], ["Si", 0.1667, 0.5, 0.1119], ["Si", 0.3333, 0.8333, 0.1119], ["Si", 0.1667, 1.0, 0.1119], ["Si", 0.3333, 0.3333, 0.1119], ["Si", 0.5, 0.6667, 0.1119], ["Si", 0.5, 0.1667, 0.1119], ["Si", 0.6667, 0.5, 0.1119], ["Si", 0.8333, 0.8333, 0.1119], ["Si", 0.6667, 1.0, 0.1119], ["Si", 0.8333, 0.3333, 0.1119], ["Si", 0.0, 0.6667, 0.1119], ["Si", 0.0, 0.1667, 0.1119], ["C", 0.1667, 0.6667, 0.1259], ["C", 0.3333, 0.0, 0.1259], ["C", 0.1667, 0.1667, 0.1259], ["C", 0.3333, 0.5, 0.1259], ["C", 0.5, 0.8333, 0.1259], ["C", 0.5, 0.3333, 0.1259], ["C", 0.6667, 0.6667, 0.1259], ["C", 0.8333, 0.0, 0.1259], ["C", 0.6667, 0.1667, 0.1259], ["C", 0.8333, 0.5, 0.1259], ["C", 0.0, 0.8333, 0.1259], ["C", 0.0, 0.3333, 0.1259], ["Si", 0.1667, 0.6667, 0.1679], ["Si", 0.3333, 0.0, 0.1679], ["Si", 0.1667, 0.1667, 0.1679], ["Si", 0.3333, 0.5, 0.1679], ["Si", 0.5, 0.8333, 0.1679], ["Si", 0.5, 0.3333, 0.1679], ["Si", 0.6667, 0.6667, 0.1679], ["Si", 0.8333, 0.0, 0.1679], ["Si", 0.6667, 0.1667, 0.1679], ["Si", 0.8333, 0.5, 0.1679], ["Si", 0.0, 0.8333, 0.1679], ["Si", 0.0, 0.3333, 0.1679], ["C", 1.0, 0.5, 0.1817], ["C", 0.1667, 0.8333, 0.1817], ["C", 0.0, 0.0, 0.1817], ["C", 0.1667, 0.3333, 0.1817], ["C", 0.3333, 0.6667, 0.1817], ["C", 0.3333, 0.1667, 0.1817], ["C", 0.5, 0.5, 0.1817], ["C", 0.6667, 0.8333, 0.1817], ["C", 0.5, 1.0, 0.1817], ["C", 0.6667, 0.3333, 0.1817], ["C", 0.8333, 0.6667, 0.1817], ["C", 0.8333, 0.1667, 0.1817], ["Si", 1.0, 0.5, 0.2238], ["Si", 0.1667, 0.8333, 0.2238], ["Si", 0.0, 0.0, 0.2238], ["Si", 0.1667, 0.3333, 0.2238], ["Si", 0.3333, 0.6667, 0.2238], ["Si", 0.3333, 0.1667, 0.2238], ["Si", 0.5, 0.5, 0.2238], ["Si", 0.6667, 0.8333, 0.2238], ["Si", 0.5, 1.0, 0.2238], ["Si", 0.6667, 0.3333, 0.2238], ["Si", 0.8333, 0.6667, 0.2238], ["Si", 0.8333, 0.1667, 0.2238], ["C", 0.1667, 0.6667, 0.2379], ["C", 0.3333, 0.0, 0.2379], ["C", 0.1667, 0.1667, 0.2379], ["C", 0.3333, 0.5, 0.2379], ["C", 0.5, 0.8333, 0.2379], ["C", 0.5, 0.3333, 0.2379], ["C", 0.6667, 0.6667, 0.2379], ["C", 0.8333, 0.0, 0.2379], ["C", 0.6667, 0.1667, 0.2379], ["C", 0.8333, 0.5, 0.2379], ["C", 0.0, 0.8333, 0.2379], ["C", 0.0, 0.3333, 0.2379], ["H", 0.1667, 0.6667, 0.2616], ["H", 0.3333, 0.0, 0.2616], ["H", 0.1667, 0.1667, 0.2616], ["H", 0.3333, 0.5, 0.2616], ["H", 0.5, 0.8333, 0.2616], ["H", 0.5, 0.3333, 0.2616], ["H", 0.6667, 0.6667, 0.2616], ["H", 0.8333, 0.0, 0.2616], ["H", 0.6667, 0.1667, 0.2616], ["H", 0.8333, 0.5, 0.2616], ["H", 0.0, 0.8333, 0.2616], ["H", 0.0, 0.3333, 0.2616], ["O", 0.8516, 0.6718, 0.645], ["O", 0.1975, 0.3189, 0.7994], ["Ti", 0.9443, 0.9701, 0.7313], ["O", 0.0617, 0.3608, 0.9147], ["Ti", 0.8249, 0.6894, 0.9248], ["O", 0.2661, 0.2336, 0.6927], ["O", 0.554, 0.3713, 0.7989], ["Ti", 0.5691, 0.2336, 0.7812], ["O", 0.6704, 0.3137, 0.6449], ["O", 0.6309, 0.5753, 0.857], ["Ti", 0.3444, 0.863, 0.8974], ["O", 0.3359, 0.0046, 0.6922], ["O", 0.6488, 0.8393, 0.9635], ["O", 0.1612, 0.3287, 0.6442], ["Ti", 0.2482, 0.4871, 0.8159], ["O", 0.7294, 0.3831, 0.7551], ["O", 0.2341, 0.8686, 0.7477], ["O", 0.9543, 0.1308, 0.6996], ["O", 0.8485, 0.0517, 0.9145], ["Al", 0.5844, 0.5454, 0.7888], ["Ti", 0.7417, 0.0357, 0.7884], ["O", 0.8308, 0.4707, 0.8524], ["O", 0.0386, 0.1108, 0.8622], ["O", 0.7833, 0.5141, 0.9095], ["Ti", 0.9935, 0.5617, 0.8324], ["O", 0.9041, 0.5859, 0.7954], ["Ti", 0.2843, 0.5595, 0.8789], ["O", 0.9645, 0.8527, 0.9054], ["O", 0.0614, 0.7676, 0.8317], ["Ti", 0.6284, 0.9282, 0.7205], ["O", 0.1606, 0.8621, 0.9638], ["O", 0.3235, 0.679, 0.646], ["O", 0.6073, 0.5572, 0.7495], ["O", 0.4362, 0.8283, 0.704], ["Ti", 0.8408, 0.9988, 0.6656], ["O", 0.9061, 0.0857, 0.8043], ["Ti", 0.1696, 0.5261, 0.9383], ["O", 0.719, 0.1982, 0.7911], ["O", 0.6889, 0.8523, 0.6445], ["Ti", 0.6071, 0.7102, 0.841], ["O", 0.3063, 0.1394, 0.643], ["O", 0.3909, 0.0107, 0.8038], ["O", 0.023, 0.0306, 0.9629], ["Ti", 0.8993, 0.9649, 0.8851], ["O", 0.3484, 0.5377, 0.917], ["Al", 0.6449, 0.3265, 0.9236], ["O", 0.1951, 0.4441, 0.6999], ["O", 0.4445, 0.6936, 0.8621], ["Ti", 0.3326, 0.8239, 0.6708], ["O", 0.8476, 0.1668, 0.9632], ["Ti", 0.0157, 0.1985, 0.9364], ["O", 0.5909, 0.8847, 0.8106], ["Ti", 0.9196, 0.4244, 0.7716], ["O", 0.2724, 0.398, 0.8583], ["O", 0.4556, 0.5703, 0.8092], ["O", 0.2891, 0.1262, 0.8516], ["Ti", 0.9819, 0.6486, 0.6679], ["O", 0.6663, 0.7, 0.9154], ["O", 0.8716, 0.6246, 0.705], ["Al", 0.6831, 0.4598, 0.8733], ["O", 0.7449, 0.8796, 0.6996], ["O", 0.3256, 0.1605, 0.9637], ["Ti", 0.9341, 0.7715, 0.798], ["O", 0.5153, 0.9297, 0.7568], ["O", 0.944, 0.8057, 0.7557], ["O", 0.0003, 0.0053, 0.6458], ["O", 0.7396, 0.7107, 0.8045], ["O", 0.072, 0.1047, 0.7534], ["Ti", 0.6596, 0.0323, 0.9353], ["Ti", 0.4207, 0.8539, 0.7937], ["O", 0.6059, 0.3531, 0.7002], ["O", 0.1547, 0.5517, 0.8495], ["O", 0.7603, 0.8707, 0.8587], ["O", 0.3226, 0.8873, 0.8586], ["O", 0.1541, 0.824, 0.6455], ["O", 0.3347, 0.6623, 0.9639], ["O", 0.0959, 0.9804, 0.8051], ["Ti", 0.7045, 0.4953, 0.7271], ["O", 0.0295, 0.5171, 0.9633], ["Al", 0.0819, 0.1327, 0.7925], ["O", 0.0281, 0.5789, 0.7469], ["Ti", 0.2064, 0.0581, 0.6775], ["O", 0.6413, 0.0929, 0.7065], ["O", 0.7706, 0.9647, 0.7518], ["Ti", 0.5145, 0.6722, 0.9388], ["O", 0.2097, 0.6656, 0.9061], ["O", 0.0227, 0.4355, 0.8046], ["O", 0.9965, 0.5188, 0.6445], ["O", 0.4519, 0.1568, 0.7489], ["Ti", 0.6889, 0.2602, 0.6824], ["Ti", 0.3998, 0.989, 0.7304], ["O", 0.4701, 0.9715, 0.6455], ["O", 0.5087, 0.5347, 0.964], ["Ti", 0.0055, 0.3168, 0.7107], ["Ti", 0.2223, 0.218, 0.8745], ["O", 0.6584, 0.3468, 0.9621], ["O", 0.5125, 0.8724, 0.9137], ["O", 0.144, 0.7193, 0.694], ["O", 0.0494, 0.9261, 0.703], ["O", 0.4602, 0.4844, 0.6479], ["O", 0.2854, 0.6726, 0.7966], ["O", 0.1569, 0.3457, 0.9642], ["O", 0.8422, 0.6854, 0.9643], ["O", 0.5391, 0.321, 0.893], ["Ti", 0.2413, 0.9623, 0.8314], ["Ti", 0.294, 0.3957, 0.6733], ["O", 0.5277, 0.0167, 0.9644], ["O", 0.1558, 0.1595, 0.9147], ["O", 0.9575, 0.3018, 0.7491], ["O", 0.6773, 0.1822, 0.9168], ["Ti", 0.0559, 0.7412, 0.7299], ["Ti", 0.1892, 0.0194, 0.9405], ["O", 0.8203, 0.1441, 0.6463], ["O", 0.2944, 0.9865, 0.9128], ["O", 0.8759, 0.3629, 0.693]]}, "structure_after_r2scan": {"lattice_angstrom": [[9.228, 5.328, 0.0], [-9.228, 5.328, 0.0], [0.0, 0.0, 44.995]], "sites_fractional": [["Si", 0.9985, 0.5019, 0.6083], ["Si", 0.165, 0.8338, 0.6083], ["Si", 0.9986, 0.9988, 0.6081], ["Si", 0.1636, 0.3298, 0.6082], ["Si", 0.3312, 0.6662, 0.6086], ["Si", 0.3295, 0.1634, 0.6084], ["Si", 0.4944, 0.4953, 0.6112], ["Si", 0.6663, 0.8332, 0.6087], ["Si", 0.4957, 0.9945, 0.6093], ["Si", 0.6678, 0.3288, 0.6093], ["Si", 0.8331, 0.6658, 0.6089], ["Si", 0.8288, 0.1619, 0.6094], ["C", 0.1655, 0.667, 0.5946], ["C", 0.3318, 0.9985, 0.5949], ["C", 0.1643, 0.1647, 0.5942], ["C", 0.3308, 0.4984, 0.5956], ["C", 0.499, 0.8308, 0.5949], ["C", 0.4997, 0.3315, 0.5965], ["C", 0.6633, 0.663, 0.5968], ["C", 0.833, 0.9995, 0.5945], ["C", 0.6634, 0.1612, 0.5952], ["C", 0.8308, 0.4983, 0.5948], ["C", 0.9986, 0.8328, 0.5947], ["C", 0.9963, 0.3318, 0.5963], ["Si", 0.1665, 0.6669, 0.5529], ["Si", 0.3331, 0.9996, 0.553], ["Si", 0.166, 0.166, 0.5527], ["Si", 0.3332, 0.4999, 0.5534], ["Si", 0.4999, 0.833, 0.5531], ["Si", 0.5002, 0.3333, 0.5537], ["Si", 0.6656, 0.6654, 0.5538], ["Si", 0.8334, 0.0002, 0.5529], ["Si", 0.6659, 0.1652, 0.5532], ["Si", 0.8327, 0.4997, 0.5531], ["Si", 0.9999, 0.8333, 0.5529], ["Si", 0.999, 0.3329, 0.5534], ["C", 0.1667, 0.5, 0.5392], ["C", 0.3333, 0.8333, 0.5392], ["C", 0.1667, 1.0, 0.5392], ["C", 0.3333, 0.3333, 0.5392], ["C", 0.5, 0.6667, 0.5392], ["C", 0.5, 0.1667, 0.5392], ["C", 0.6667, 0.5, 0.5392], ["C", 0.8333, 0.8333, 0.5392], ["C", 0.6667, 1.0, 0.5392], ["C", 0.8333, 0.3333, 0.5392], ["C", 0.0, 0.6667, 0.5392], ["C", 0.0, 0.1667, 0.5392], ["Si", 0.1667, 0.5, 0.4971], ["Si", 0.3333, 0.8333, 0.4971], ["Si", 0.1667, 1.0, 0.4971], ["Si", 0.3333, 0.3333, 0.4971], ["Si", 0.5, 0.6667, 0.4971], ["Si", 0.5, 0.1667, 0.4971], ["Si", 0.6667, 0.5, 0.4971], ["Si", 0.8333, 0.8333, 0.4971], ["Si", 0.6667, 1.0, 0.4971], ["Si", 0.8333, 0.3333, 0.4971], ["Si", 0.0, 0.6667, 0.4971], ["Si", 0.0, 0.1667, 0.4971], ["C", 0.1667, 0.6667, 0.4831], ["C", 0.3333, 0.0, 0.4831], ["C", 0.1667, 0.1667, 0.4831], ["C", 0.3333, 0.5, 0.4831], ["C", 0.5, 0.8333, 0.4831], ["C", 0.5, 0.3333, 0.4831], ["C", 0.6667, 0.6667, 0.4831], ["C", 0.8333, 0.0, 0.4831], ["C", 0.6667, 0.1667, 0.4831], ["C", 0.8333, 0.5, 0.4831], ["C", 0.0, 0.8333, 0.4831], ["C", 0.0, 0.3333, 0.4831], ["Si", 0.1667, 0.6667, 0.4412], ["Si", 0.3333, 0.0, 0.4412], ["Si", 0.1667, 0.1667, 0.4412], ["Si", 0.3333, 0.5, 0.4412], ["Si", 0.5, 0.8333, 0.4412], ["Si", 0.5, 0.3333, 0.4412], ["Si", 0.6667, 0.6667, 0.4412], ["Si", 0.8333, 0.0, 0.4412], ["Si", 0.6667, 0.1667, 0.4412], ["Si", 0.8333, 0.5, 0.4412], ["Si", 0.0, 0.8333, 0.4412], ["Si", 0.0, 0.3333, 0.4412], ["C", 1.0, 0.5, 0.4273], ["C", 0.1667, 0.8333, 0.4273], ["C", 0.0, 0.0, 0.4273], ["C", 0.1667, 0.3333, 0.4273], ["C", 0.3333, 0.6667, 0.4273], ["C", 0.3333, 0.1667, 0.4273], ["C", 0.5, 0.5, 0.4273], ["C", 0.6667, 0.8333, 0.4273], ["C", 0.5, 1.0, 0.4273], ["C", 0.6667, 0.3333, 0.4273], ["C", 0.8333, 0.6667, 0.4273], ["C", 0.8333, 0.1667, 0.4273], ["Si", 1.0, 0.5, 0.3852], ["Si", 0.1667, 0.8333, 0.3852], ["Si", 0.0, 0.0, 0.3852], ["Si", 0.1667, 0.3333, 0.3852], ["Si", 0.3333, 0.6667, 0.3852], ["Si", 0.3333, 0.1667, 0.3852], ["Si", 0.5, 0.5, 0.3852], ["Si", 0.6667, 0.8333, 0.3852], ["Si", 0.5, 1.0, 0.3852], ["Si", 0.6667, 0.3333, 0.3852], ["Si", 0.8333, 0.6667, 0.3852], ["Si", 0.8333, 0.1667, 0.3852], ["C", 0.1667, 0.6667, 0.3712], ["C", 0.3333, 0.0, 0.3712], ["C", 0.1667, 0.1667, 0.3712], ["C", 0.3333, 0.5, 0.3712], ["C", 0.5, 0.8333, 0.3712], ["C", 0.5, 0.3333, 0.3712], ["C", 0.6667, 0.6667, 0.3712], ["C", 0.8333, 0.0, 0.3712], ["C", 0.6667, 0.1667, 0.3712], ["C", 0.8333, 0.5, 0.3712], ["C", 0.0, 0.8333, 0.3712], ["C", 0.0, 0.3333, 0.3712], ["H", 0.1667, 0.6667, 0.3474], ["H", 0.3333, 0.0, 0.3474], ["H", 0.1667, 0.1667, 0.3474], ["H", 0.3333, 0.5, 0.3474], ["H", 0.5, 0.8333, 0.3474], ["H", 0.5, 0.3333, 0.3474], ["H", 0.6667, 0.6667, 0.3474], ["H", 0.8333, 0.0, 0.3474], ["H", 0.6667, 0.1667, 0.3474], ["H", 0.8333, 0.5, 0.3474], ["H", 0.0, 0.8333, 0.3474], ["H", 0.0, 0.3333, 0.3474], ["Si", 0.0033, 0.5021, 0.9998], ["Si", 0.1672, 0.8368, 0.0004], ["Si", 0.0031, 0.0031, 0.9999], ["Si", 0.1676, 0.3345, 0.0012], ["Si", 0.3343, 0.6673, 0.0006], ["Si", 0.3353, 0.1674, 0.0006], ["Si", 0.5019, 0.5038, 0.0006], ["Si", 0.6659, 0.8339, 0.0002], ["Si", 0.5048, 0.0019, 0.0002], ["Si", 0.6662, 0.3344, 0.9978], ["Si", 0.8355, 0.6693, 0.0003], ["Si", 0.8363, 0.1672, 0.9999], ["C", 0.1681, 0.6696, 0.0136], ["C", 0.3368, 0.0014, 0.0139], ["C", 0.1689, 0.1686, 0.0143], ["C", 0.3338, 0.5007, 0.0145], ["C", 0.5, 0.8334, 0.0144], ["C", 0.5014, 0.3355, 0.0132], ["C", 0.6691, 0.6691, 0.0142], ["C", 0.8346, 0.0, 0.0136], ["C", 0.6705, 0.1703, 0.0133], ["C", 0.8346, 0.5006, 0.0126], ["C", 0.0008, 0.8359, 0.0142], ["C", 0.0006, 0.3345, 0.0141], ["Si", 0.1669, 0.6673, 0.0558], ["Si", 0.3341, 0.0, 0.0558], ["Si", 0.167, 0.167, 0.0561], ["Si", 0.3333, 0.4999, 0.0562], ["Si", 0.4997, 0.8331, 0.056], ["Si", 0.5002, 0.3336, 0.0555], ["Si", 0.6672, 0.6673, 0.056], ["Si", 0.8334, 0.9996, 0.0557], ["Si", 0.6676, 0.1677, 0.0555], ["Si", 0.8334, 0.4996, 0.0553], ["Si", 0.9998, 0.8339, 0.056], ["Si", 0.9995, 0.3333, 0.056], ["C", 0.1667, 0.5, 0.0698], ["C", 0.3333, 0.8333, 0.0698], ["C", 0.1667, 1.0, 0.0698], ["C", 0.3333, 0.3333, 0.0698], ["C", 0.5, 0.6667, 0.0698], ["C", 0.5, 0.1667, 0.0698], ["C", 0.6667, 0.5, 0.0698], ["C", 0.8333, 0.8333, 0.0698], ["C", 0.6667, 1.0, 0.0698], ["C", 0.8333, 0.3333, 0.0698], ["C", 0.0, 0.6667, 0.0698], ["C", 0.0, 0.1667, 0.0698], ["Si", 0.1667, 0.5, 0.1119], ["Si", 0.3333, 0.8333, 0.1119], ["Si", 0.1667, 1.0, 0.1119], ["Si", 0.3333, 0.3333, 0.1119], ["Si", 0.5, 0.6667, 0.1119], ["Si", 0.5, 0.1667, 0.1119], ["Si", 0.6667, 0.5, 0.1119], ["Si", 0.8333, 0.8333, 0.1119], ["Si", 0.6667, 1.0, 0.1119], ["Si", 0.8333, 0.3333, 0.1119], ["Si", 0.0, 0.6667, 0.1119], ["Si", 0.0, 0.1667, 0.1119], ["C", 0.1667, 0.6667, 0.1259], ["C", 0.3333, 0.0, 0.1259], ["C", 0.1667, 0.1667, 0.1259], ["C", 0.3333, 0.5, 0.1259], ["C", 0.5, 0.8333, 0.1259], ["C", 0.5, 0.3333, 0.1259], ["C", 0.6667, 0.6667, 0.1259], ["C", 0.8333, 0.0, 0.1259], ["C", 0.6667, 0.1667, 0.1259], ["C", 0.8333, 0.5, 0.1259], ["C", 0.0, 0.8333, 0.1259], ["C", 0.0, 0.3333, 0.1259], ["Si", 0.1667, 0.6667, 0.1679], ["Si", 0.3333, 0.0, 0.1679], ["Si", 0.1667, 0.1667, 0.1679], ["Si", 0.3333, 0.5, 0.1679], ["Si", 0.5, 0.8333, 0.1679], ["Si", 0.5, 0.3333, 0.1679], ["Si", 0.6667, 0.6667, 0.1679], ["Si", 0.8333, 0.0, 0.1679], ["Si", 0.6667, 0.1667, 0.1679], ["Si", 0.8333, 0.5, 0.1679], ["Si", 0.0, 0.8333, 0.1679], ["Si", 0.0, 0.3333, 0.1679], ["C", 1.0, 0.5, 0.1817], ["C", 0.1667, 0.8333, 0.1817], ["C", 0.0, 0.0, 0.1817], ["C", 0.1667, 0.3333, 0.1817], ["C", 0.3333, 0.6667, 0.1817], ["C", 0.3333, 0.1667, 0.1817], ["C", 0.5, 0.5, 0.1817], ["C", 0.6667, 0.8333, 0.1817], ["C", 0.5, 1.0, 0.1817], ["C", 0.6667, 0.3333, 0.1817], ["C", 0.8333, 0.6667, 0.1817], ["C", 0.8333, 0.1667, 0.1817], ["Si", 1.0, 0.5, 0.2238], ["Si", 0.1667, 0.8333, 0.2238], ["Si", 0.0, 0.0, 0.2238], ["Si", 0.1667, 0.3333, 0.2238], ["Si", 0.3333, 0.6667, 0.2238], ["Si", 0.3333, 0.1667, 0.2238], ["Si", 0.5, 0.5, 0.2238], ["Si", 0.6667, 0.8333, 0.2238], ["Si", 0.5, 1.0, 0.2238], ["Si", 0.6667, 0.3333, 0.2238], ["Si", 0.8333, 0.6667, 0.2238], ["Si", 0.8333, 0.1667, 0.2238], ["C", 0.1667, 0.6667, 0.2379], ["C", 0.3333, 0.0, 0.2379], ["C", 0.1667, 0.1667, 0.2379], ["C", 0.3333, 0.5, 0.2379], ["C", 0.5, 0.8333, 0.2379], ["C", 0.5, 0.3333, 0.2379], ["C", 0.6667, 0.6667, 0.2379], ["C", 0.8333, 0.0, 0.2379], ["C", 0.6667, 0.1667, 0.2379], ["C", 0.8333, 0.5, 0.2379], ["C", 0.0, 0.8333, 0.2379], ["C", 0.0, 0.3333, 0.2379], ["H", 0.1667, 0.6667, 0.2616], ["H", 0.3333, 0.0, 0.2616], ["H", 0.1667, 0.1667, 0.2616], ["H", 0.3333, 0.5, 0.2616], ["H", 0.5, 0.8333, 0.2616], ["H", 0.5, 0.3333, 0.2616], ["H", 0.6667, 0.6667, 0.2616], ["H", 0.8333, 0.0, 0.2616], ["H", 0.6667, 0.1667, 0.2616], ["H", 0.8333, 0.5, 0.2616], ["H", 0.0, 0.8333, 0.2616], ["H", 0.0, 0.3333, 0.2616], ["O", 0.8557, 0.6746, 0.6451], ["O", 0.2036, 0.2748, 0.8019], ["Ti", 0.9515, 0.9457, 0.7308], ["O", 0.0598, 0.3424, 0.9147], ["Ti", 0.8207, 0.6679, 0.9245], ["O", 0.2694, 0.2042, 0.6966], ["O", 0.5939, 0.3487, 0.8025], ["Ti", 0.6224, 0.2321, 0.7795], ["O", 0.6889, 0.3175, 0.6449], ["O", 0.6491, 0.5547, 0.8573], ["Ti", 0.339, 0.8396, 0.9019], ["O", 0.3535, 0.9995, 0.6931], ["O", 0.6506, 0.8321, 0.9637], ["O", 0.1629, 0.3179, 0.6445], ["Ti", 0.2618, 0.4453, 0.8175], ["O", 0.7796, 0.3589, 0.7545], ["O", 0.2427, 0.8672, 0.7478], ["O", 0.9703, 0.1098, 0.6997], ["O", 0.8473, 0.0327, 0.9147], ["Al", 0.6012, 0.5087, 0.79], ["Ti", 0.7405, 0.9856, 0.7894], ["O", 0.8316, 0.4303, 0.8523], ["O", 0.0402, 0.0793, 0.8617], ["O", 0.785, 0.4925, 0.9095], ["Ti", 0.9956, 0.5225, 0.8329], ["O", 0.931, 0.5633, 0.7941], ["Ti", 0.2874, 0.5329, 0.8796], ["O", 0.9596, 0.8315, 0.905], ["O", 0.0537, 0.7273, 0.8349], ["Ti", 0.6378, 0.899, 0.719], ["O", 0.1601, 0.8518, 0.9644], ["O", 0.3281, 0.6798, 0.645], ["O", 0.6248, 0.5043, 0.7506], ["O", 0.4463, 0.8196, 0.7026], ["Ti", 0.8385, 0.9895, 0.6663], ["O", 0.9069, 0.0407, 0.8049], ["Ti", 0.1655, 0.5063, 0.9395], ["O", 0.705, 0.1348, 0.7946], ["O", 0.6848, 0.8519, 0.6447], ["Ti", 0.6137, 0.6817, 0.841], ["O", 0.3117, 0.1575, 0.6444], ["O", 0.3588, 0.9183, 0.8059], ["O", 0.023, 0.0216, 0.9632], ["Ti", 0.8964, 0.9438, 0.8853], ["O", 0.3497, 0.5211, 0.9176], ["Al", 0.6444, 0.3072, 0.9241], ["O", 0.2301, 0.4269, 0.698], ["O", 0.4478, 0.6565, 0.861], ["Ti", 0.3435, 0.8215, 0.67], ["O", 0.8464, 0.1554, 0.9631], ["Ti", 0.0125, 0.1811, 0.9366], ["O", 0.5869, 0.8271, 0.8089], ["Ti", 0.9757, 0.4279, 0.7696], ["O", 0.2742, 0.3663, 0.8597], ["O", 0.4656, 0.5245, 0.8098], ["O", 0.2866, 0.0853, 0.852], ["Ti", 0.9902, 0.6562, 0.6672], ["O", 0.6639, 0.6818, 0.9157], ["O", 0.8846, 0.6013, 0.7046], ["Al", 0.6884, 0.4297, 0.8732], ["O", 0.759, 0.8535, 0.6989], ["O", 0.326, 0.1527, 0.964], ["Ti", 0.9447, 0.7425, 0.798], ["O", 0.5165, 0.8907, 0.7552], ["O", 0.9493, 0.7785, 0.7546], ["O", 0.9929, 0.9983, 0.6453], ["O", 0.7516, 0.68, 0.8041], ["O", 0.0778, 0.0728, 0.7543], ["Ti", 0.6596, 0.0154, 0.9366], ["Ti", 0.4167, 0.7974, 0.7911], ["O", 0.6326, 0.3102, 0.7012], ["O", 0.1602, 0.5232, 0.8495], ["O", 0.7569, 0.8474, 0.8588], ["O", 0.322, 0.8516, 0.863], ["O", 0.1634, 0.8352, 0.6456], ["O", 0.3324, 0.6526, 0.9639], ["O", 0.0969, 0.9394, 0.8054], ["Ti", 0.728, 0.4572, 0.7262], ["O", 0.0274, 0.5066, 0.9634], ["Al", 0.0839, 0.0922, 0.7936], ["O", 0.0765, 0.5839, 0.7458], ["Ti", 0.2179, 0.0407, 0.6783], ["O", 0.6827, 0.0658, 0.7015], ["O", 0.779, 0.9394, 0.7509], ["Ti", 0.5146, 0.6628, 0.9392], ["O", 0.2058, 0.6418, 0.9071], ["O", 0.0259, 0.3949, 0.8056], ["O", 0.0016, 0.5238, 0.6447], ["O", 0.4851, 0.1364, 0.7514], ["Ti", 0.7264, 0.2375, 0.6777], ["Ti", 0.4114, 0.9693, 0.7313], ["O", 0.4801, 0.9769, 0.6456], ["O", 0.5078, 0.5273, 0.9646], ["Ti", 0.0397, 0.3023, 0.7088], ["Ti", 0.224, 0.1825, 0.8745], ["O", 0.6566, 0.3348, 0.9621], ["O", 0.5098, 0.847, 0.9158], ["O", 0.157, 0.7155, 0.6927], ["O", 0.0578, 0.9007, 0.7022], ["O", 0.4691, 0.4788, 0.6476], ["O", 0.288, 0.6124, 0.7935], ["O", 0.1557, 0.3349, 0.9644], ["O", 0.8405, 0.6761, 0.964], ["O", 0.54, 0.2971, 0.8929], ["Ti", 0.2346, 0.9101, 0.8347], ["Ti", 0.3068, 0.3584, 0.6707], ["O", 0.5264, 0.0067, 0.9644], ["O", 0.1531, 0.1401, 0.9145], ["O", 0.0102, 0.3019, 0.7476], ["O", 0.6772, 0.1631, 0.9171], ["Ti", 0.0721, 0.7331, 0.729], ["Ti", 0.1904, 0.0092, 0.9417], ["O", 0.82, 0.1451, 0.6466], ["O", 0.2914, 0.9723, 0.9136], ["O", 0.9054, 0.3448, 0.6925]]}, "definitions": "The barrier for holes is the channel's valence edge less the insulator's, and that for electrons is the insulator's conduction edge less the channel's. By our own rule, the glass's valence edge passes over one filled level for every 20 anions, which in oxides usually puts it 0.2 to 0.7 eV under the highest, and with nitrogen can put it further. Its conduction edge passes over up to as many empty levels that are spread over fewer than ten atoms.", "run_times": ["r²SCAN and HSE06 on the channel's crystal (8 atoms): 8 s on 16 vCPUs (Intel Xeon).", "melt, quench and vibrations of the glass with PET-MAD, 6 runs (106 atoms): 2,330 to 3,290 s each on 4 vCPUs (AMD EPYC).", "r²SCAN relaxation of the glass in the DFT code, 6 runs (106 atoms): 191 to 702 s each on 16 vCPUs (AMD EPYC, Intel Xeon).", "levels of the glass in the DFT code, once with HSE06 and twice with dielectric-dependent PBE0, 6 runs (106 atoms): 245 to 395 s each on 16 vCPUs (AMD EPYC).", "melt and quench of the insulator on the channel with PET-MAD, 10 runs (283 atoms): 729 to 1,799 s each on 16 vCPUs (AMD EPYC, Intel Xeon).", "r²SCAN relaxation of the stack in the DFT code, 10 runs (379 atoms): 219 to 431 s each on 16 vCPUs (AMD EPYC, Intel Xeon)."]}